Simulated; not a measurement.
{"formula": "MgTe", "space_group": "P6_3/mmc", "property": "point defect", "of": {"defect": "Sm on Mg's site"}, "method": {"name": "HSE06 supercell at one k-point, with the atoms held where r²SCAN+rVV10 left them after a search in PBEsol, and corrected for its size, with the 4f electrons of Sm held in the core, as many as Sm³⁺ has", "program": "VASP 6.6.1, with our DFT code for the band gap and the permittivities, and pydefect 0.10.1 for the correction", "known_error": "This sort of defect wasn't checked systematically, but donors' levels deeper than 0.1 eV were 0.3 eV from measured ones on average, and anion vacancies' 0.5 eV; any level at which the 4f shell of Sm gains or loses an electron is missing, and so is any charge that needs one."}, "notes": ["Charges from +1 to −1 were calculated, in a supercell of 48 atoms whose images lie 10.8 Å apart. There, at one mean-value k-point, away from Γ, VASP relaxed eight defect structures with PBEsol, and then, with r²SCAN+rVV10, the best at each charge that the defect held. A relaxation stops, often at its first step in the second functional, once it is predicted to gain under 4 meV more in the first or 8 meV in the second, and that gain is counted. One that runs out of steps may have up to 50 meV left. The size correction (after Kumagai and Oba) uses a static permittivity of 16.5 to 19.9 by axis.", "Only the nearest neighbours are listed, so longer bonds may be left out.", "A shallow level's depth isn't the hybrid's own, since the model takes its mass and permittivity from the study in r²SCAN.", "The remaining notes are on the crystal's structure and ground state.", "The gap in r²SCAN+rVV10 is typically 20 to 30% too narrow, by our tests.", "With spin–orbit coupling a gap in r²SCAN+rVV10 is usually too narrow, so it needn't be nearer the real one than the gap without."], "caution": "Some of these results are doubtful; see the notes after them.", "structure": {"cell": {"a": 4.191, "c": 6.839}, "sites": [["Mg", "2a", 0, 0, 0], ["Te", "2c", "1/3", "2/3", 0.25]], "relaxed_in": "r²SCAN+rVV10", "starting_structure": "a calculated one from the Open Quantum Materials Database"}, "values": {"host_band_gap_eV": 1.51, "stable_charges": [1, 0], "transition_levels": [{"charges": "+1/0", "above_valence_band_eV": 1.5, "below_conduction_band_eV": 0.01, "kind": "shallow donor"}]}, "ground_state": {"method": "r²SCAN+rVV10", "program": "our DFT code", "energy_above_hull_meV_per_atom": 23, "magnetic_order": "none"}, "notes_on_the_results": {"notes": ["VASP then ran HSE06 on two of the defect's structures and on the perfect cell, with the atoms held. Those are the states that were stable in r²SCAN or might become so, and the hybrid hasn't tested any other charge. The valence-band top is the perfect cell's highest level, moved by r²SCAN's step from its k-point to the true top, and the gap of 1.5 eV is HSE06's by our DFT code. These values leave out spin–orbit coupling, which narrows the ground state's gap by 0.25 eV.", "As the Fermi level rises through the gap, the defect's charge goes from +1 to 0. (+1/0) is shallow: no deeper state of its electron was found, and a hydrogen-like model with a calculated band mass of 0.29 free-electron masses binds it by roughly 0.013 eV. No negative state was found to be stable in the gap.", "Counting from the valence-band top, the study from r²SCAN+rVV10's energies, in the same gap, has (+1/0) shallow, about 0.013 eV from the conduction-band bottom by a hydrogen-like model.", "At a charge of +1, it has 6 Te at 3.05 Å and 2 Mg at 3.51 Å, where Mg had 6 Te at 2.96 Å and 2 Mg at 3.42 Å.", "The 4f electrons of Sm are held in the core, so any band edge, level or trapping that they would bring is left out. At a charge of −1 the extra electrons spread widely from each of the search's usual starting structures that settled in PBEsol, whose conduction band lies too low. So four distorted starting structures were relaxed again at a k-point where that band lies 0.32 eV higher. None gave a settled structure with those electrons localised in the gap. A DX centre isn't ruled out.", "The remaining notes are on the crystal's structure and ground state.", "The crystal lies 23 meV per atom above another structure of this formula, a measured one (COD 1538744) in space group P6_3mc."]}, "run_times": {"this_property": ["Our DFT code, r²SCAN single point, 2 runs (4 atoms): 4 s (144 k-points) and 6 s (486 k-points) on 4 vCPUs (AMD EPYC).", "Our DFT code, r²SCAN single point with band energies, 3 runs (4 atoms): from 3 s (144 k-points, bands at 21 k-points) to 7 s (144 k-points, bands at 65 k-points) on 4 vCPUs (AMD EPYC), summing to 15 s.", "Our DFT code, HSE06 single point with band energies (4 atoms, 196 k-points, bands at 2 k-points): 23 s on 16 vCPUs (AMD EPYC).", "Our DFT code, r²SCAN DFPT Γ-point phonons, permittivity and Born charges with their ground state (4 atoms, 196 k-points, 600-point k-mesh for the density and further k-points of its own for the field's response): 49 s on 4 vCPUs (AMD EPYC).", "pydefect, finite-size charge corrections, 12 runs: 2 to 4 s each on 4 vCPUs, summing to 30 s.", "Its runs, timed or not, include those on the perfect crystal, and the semilocal search for the defect's structures."]}}